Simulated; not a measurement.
{"material": "amorphous Hf₀.₆Y₀.₄O₁.₈ on InP", "family": "amorphous insulators on silicon, germanium and other cubic channels", "design": {"channel": "InP", "host": "Hf", "guest": "Y", "share": 0.4, "nitrogen": 0}, "what": "one periodic stack of amorphous Hf₀.₆Y₀.₄O₁.₈ and InP(001), with two interfaces", "formula": "Hf30In48Y20O102P40", "method": "A stack is periodic, with two abrupt interfaces on InP(001), and has no native oxide, interlayer, hydrogen or fixed charge. Both of the channel's faces end in In. The insulator has just enough extra anions to take the electrons of the faces' cut bonds. The insulator was melted and quenched between the faces by the learned potential PET-MAD, with every mass set to 25 u, under restraints that keep the channel whole, its back bonds free of anions, the anions apart and the film unpolarised. Then r²SCAN relaxed it for up to about eight steps at one k-point, with the channel's inner planes held, and lined up the two sides by the potentials at their atoms. The insulator's edges are medians over 6 cells of the glass alone, which PET-MAD quenched and r²SCAN relaxed. They are from PBE0 with 1/ε∞ of exact exchange, in one snapshot of PET-MAD's zero-point and 300 K vibrations. The channel's edges are HSE06's at r²SCAN's lattice, with the valence edge raised as spin–orbit coupling raises r²SCAN's. The code is our DFT code, but for the channel's lattice and spin–orbit shift and the glass's ε∞, which are VASP's.", "check_against_measurements": {"summary": "This method failed its check, against internal photoemission from one group on 12 channels and photoemission from seven groups on silicon. Between channels, a change in the insulator's conduction edge over the channel's valence edge was 0.68 eV off (root mean square), where 0.5 was allowed and predicting no change gives 0.70. A change of insulator was 0.69 eV off for electrons, against 0.64, and 0.87 for holes, against 0.92. Without silica, both were about twice as far off as predicting no change. Against internal photoemission, the conduction edges of insulators other than silica lay 0.5 eV too low on silicon, on average, and 0.5 eV too high on germanium. Barriers for holes were 0.7 eV too high on average, and Al₂O₃'s and HfO₂'s on silicon 0.9 to 2.3 eV too high. Nine of the alloy channels weren't compared, SiGe among them. The channel's gap, which the barrier for electrons subtracts, is unchecked, as are the density, the permittivity and the bonds.", "properties": {}}, "caveats": ["The potential feels no long-range field, and it sets where the ions near the interface end up, and so the interface's dipole. Melting eight pairs again in r²SCAN moved their mean barriers by up to 0.7 eV, and the standard errors leave that out.", "A stack has a gap if r²SCAN gives it over 0.3 eV at its one k-point. The others are averaged in, and the mean is unsound if they are the majority.", "By our own rule, a cell is partly crystallised if its cations' strongest Bragg peak is over half a perfect crystal's. Glassy ones have 0.15 to 0.4 of it, and some lie between.", "The hybrid's gaps of these glasses can miss those of real films by about 2 eV either way. Silica's is 9.9 eV against a measured 8.9 (Afanas'ev and Stesmans, 2000)."], "this_stack": {"electron_barrier_ev": 2.922, "hole_barrier_ev": 1.977, "r2scan_gap_at_one_k_point_ev": 1.587}, "mean_of_all_stacks": {"electron_barrier_ev": 2.725, "hole_barrier_ev": 2.173, "percent_with_a_gap": 100.0}, "partly_crystallised": false, "strongest_bragg_peak_of_the_cations": 0.229, "mean_atom_of_the_channel_faces": {"bonds_to_insulator_anions": 2.375, "bonds_to_insulator_cations": 0.125, "bonds_along_the_face": 0.0, "share_with_under_four_bonds": 0.062}, "largest_force_left_ev_angstrom": 0.047, "quench_ps": 13.8, "structure_from_learned_potential": {"lattice_angstrom": [[11.81, 0.0, 0.0], [0.0, 11.81, 0.0], [0.0, 0.0, 31.492]], "sites_fractional": [["In", 0.0146, 0.0023, 0.4675], ["In", 0.2207, 0.2418, 0.4617], ["In", 0.0075, 0.5331, 0.4738], ["In", 0.247, 0.7303, 0.4707], ["In", 0.513, 0.0246, 0.4705], ["In", 0.7234, 0.2597, 0.4869], ["In", 0.5091, 0.5078, 0.4798], ["In", 0.7383, 0.7357, 0.4763], ["P", 0.1141, 0.3898, 0.4214], ["P", 0.3727, 0.1316, 0.423], ["P", 0.1347, 0.8701, 0.4234], ["P", 0.3786, 0.616, 0.4236], ["P", 0.6241, 0.3774, 0.4273], ["P", 0.8681, 0.1316, 0.4307], ["P", 0.6215, 0.8787, 0.4256], ["P", 0.8715, 0.6348, 0.4223], ["In", 0.9922, 0.2488, 0.3773], ["In", 0.2531, 0.9999, 0.3748], ["In", 0.0006, 0.7525, 0.3749], ["In", 0.2518, 0.5005, 0.3748], ["In", 0.504, 0.2567, 0.3761], ["In", 0.7506, 0.0026, 0.3785], ["In", 0.4988, 0.7515, 0.3774], ["In", 0.7496, 0.4993, 0.377], ["P", 0.125, 0.125, 0.3281], ["P", 0.375, 0.375, 0.3281], ["P", 0.125, 0.625, 0.3281], ["P", 0.375, 0.875, 0.3281], ["P", 0.625, 0.125, 0.3281], ["P", 0.875, 0.375, 0.3281], ["P", 0.625, 0.625, 0.3281], ["P", 0.875, 0.875, 0.3281], ["In", 0.0, 0.0, 0.2813], ["In", 0.25, 0.25, 0.2813], ["In", 0.0, 0.5, 0.2813], ["In", 0.25, 0.75, 0.2813], ["In", 0.5, 0.0, 0.2813], ["In", 0.75, 0.25, 0.2813], ["In", 0.5, 0.5, 0.2813], ["In", 0.75, 0.75, 0.2813], ["P", 0.125, 0.375, 0.2344], ["P", 0.375, 0.125, 0.2344], ["P", 0.125, 0.875, 0.2344], ["P", 0.375, 0.625, 0.2344], ["P", 0.625, 0.375, 0.2344], ["P", 0.875, 0.125, 0.2344], ["P", 0.625, 0.875, 0.2344], ["P", 0.875, 0.625, 0.2344], ["In", 0.0, 0.25, 0.1875], ["In", 0.25, 0.0, 0.1875], ["In", 0.0, 0.75, 0.1875], ["In", 0.25, 0.5, 0.1875], ["In", 0.5, 0.25, 0.1875], ["In", 0.75, 0.0, 0.1875], ["In", 0.5, 0.75, 0.1875], ["In", 0.75, 0.5, 0.1875], ["P", 0.125, 0.125, 0.1406], ["P", 0.375, 0.375, 0.1406], ["P", 0.125, 0.625, 0.1406], ["P", 0.375, 0.875, 0.1406], ["P", 0.625, 0.125, 0.1406], ["P", 0.875, 0.375, 0.1406], ["P", 0.625, 0.625, 0.1406], ["P", 0.875, 0.875, 0.1406], ["In", 0.0023, 0.9973, 0.0944], ["In", 0.2543, 0.2488, 0.0932], ["In", 0.0014, 0.498, 0.0938], ["In", 0.2586, 0.7432, 0.0941], ["In", 0.5019, 0.0016, 0.0924], ["In", 0.7528, 0.2467, 0.0944], ["In", 0.4963, 0.5045, 0.0909], ["In", 0.744, 0.7519, 0.0907], ["P", 0.131, 0.3781, 0.0475], ["P", 0.3838, 0.1295, 0.0434], ["P", 0.1367, 0.8761, 0.049], ["P", 0.3701, 0.6264, 0.0417], ["P", 0.6241, 0.3628, 0.0467], ["P", 0.8764, 0.1207, 0.0469], ["P", 0.6173, 0.8802, 0.0404], ["P", 0.8768, 0.6191, 0.0433], ["In", 0.0145, 0.2416, 0.0057], ["In", 0.237, 0.0173, 0.0012], ["In", 0.0272, 0.7387, 0.0041], ["In", 0.2569, 0.4744, 0.9904], ["In", 0.5005, 0.2518, 0.9905], ["In", 0.7754, 0.981, 0.9978], ["In", 0.4567, 0.7881, 0.9925], ["In", 0.7459, 0.488, 0.0021], ["O", 0.0776, 0.8022, 0.9427], ["Hf", 0.1912, 0.1649, 0.9127], ["Hf", 0.6925, 0.423, 0.7142], ["O", 0.0065, 0.6483, 0.7284], ["Y", 0.8111, 0.901, 0.8074], ["Hf", 0.2893, 0.2294, 0.7215], ["Hf", 0.0269, 0.8091, 0.7414], ["O", 0.6405, 0.7747, 0.7864], ["O", 0.6058, 0.2321, 0.6016], ["O", 0.6219, 0.1252, 0.5103], ["Hf", 0.0583, 0.091, 0.7607], ["O", 0.1887, 0.9891, 0.6146], ["O", 0.1828, 0.6375, 0.7875], ["O", 0.5871, 0.5758, 0.5882], ["O", 0.1589, 0.5569, 0.8768], ["Hf", 0.8874, 0.1662, 0.9084], ["O", 0.1259, 0.1886, 0.5956], ["O", 0.23, 0.4645, 0.5888], ["O", 0.6587, 0.9042, 0.8593], ["O", 0.3274, 0.2421, 0.8857], ["Hf", 0.0745, 0.0919, 0.6519], ["O", 0.9586, 0.6449, 0.8996], ["Hf", 0.3546, 0.376, 0.5552], ["O", 0.9963, 0.7956, 0.8042], ["Y", 0.5044, 0.5228, 0.9372], ["Hf", 0.5193, 0.8932, 0.6489], ["O", 0.7562, 0.7401, 0.9188], ["Hf", 0.1367, 0.3494, 0.7992], ["O", 0.4512, 0.1963, 0.6999], ["O", 0.1914, 0.7698, 0.7061], ["O", 0.3527, 0.8892, 0.6686], ["O", 0.5152, 0.9155, 0.9325], ["O", 0.9875, 0.253, 0.772], ["O", 0.7105, 0.439, 0.8278], ["Y", 0.6904, 0.7592, 0.7149], ["O", 0.282, 0.2845, 0.6578], ["O", 0.8835, 0.6046, 0.5188], ["O", 0.4214, 0.0153, 0.5284], ["O", 0.2323, 0.0355, 0.8647], ["O", 0.5441, 0.7332, 0.6717], ["O", 0.9059, 0.4331, 0.8706], ["O", 0.4807, 0.0629, 0.6297], ["Hf", 0.9115, 0.8031, 0.9206], ["O", 0.7724, 0.2985, 0.7582], ["Hf", 0.5287, 0.9101, 0.807], ["O", 0.8622, 0.4258, 0.697], ["O", 0.3607, 0.5325, 0.5262], ["O", 0.5923, 0.6558, 0.4985], ["Hf", 0.2897, 0.4136, 0.8839], ["O", 0.7143, 0.0473, 0.5902], ["O", 0.8039, 0.2292, 0.8591], ["Hf", 0.0341, 0.2451, 0.5432], ["O", 0.9832, 0.914, 0.5227], ["O", 0.972, 0.3812, 0.5102], ["Y", 0.0384, 0.4494, 0.9163], ["O", 0.1942, 0.1849, 0.7843], ["O", 0.9988, 0.4506, 0.7962], ["Y", 0.7858, 0.5698, 0.8878], ["Y", 0.3066, 0.918, 0.7367], ["Hf", 0.6183, 0.412, 0.5833], ["O", 0.6105, 0.6243, 0.8691], ["O", 0.2893, 0.4327, 0.8186], ["O", 0.3767, 0.5309, 0.7128], ["O", 0.9579, 0.0918, 0.7097], ["O", 0.1295, 0.14, 0.975], ["Hf", 0.8997, 0.2619, 0.7122], ["O", 0.1277, 0.3208, 0.8624], ["O", 0.8244, 0.7336, 0.6709], ["O", 0.7768, 0.0608, 0.9364], ["Hf", 0.6534, 0.6074, 0.8042], ["O", 0.0068, 0.3664, 0.589], ["O", 0.5537, 0.1929, 0.8333], ["Hf", 0.596, 0.7775, 0.8993], ["O", 0.9171, 0.0837, 0.6269], ["O", 0.0498, 0.9105, 0.6727], ["Y", 0.5715, 0.1731, 0.7617], ["Hf", 0.1963, 0.6868, 0.922], ["O", 0.8886, 0.8557, 0.9819], ["Hf", 0.1938, 0.8397, 0.6457], ["Hf", 0.3444, 0.9128, 0.8972], ["Y", 0.9754, 0.7326, 0.5595], ["O", 0.3997, 0.8121, 0.7795], ["O", 0.4474, 0.3965, 0.6109], ["O", 0.1234, 0.6402, 0.5115], ["Hf", 0.8411, 0.971, 0.5537], ["O", 0.6943, 0.4711, 0.9404], ["O", 0.43, 0.0328, 0.7716], ["Y", 0.336, 0.6818, 0.8211], ["O", 0.1034, 0.5043, 0.6655], ["Hf", 0.8568, 0.3523, 0.8155], ["Y", 0.6088, 0.3243, 0.8722], ["Y", 0.2558, 0.0817, 0.5583], ["Y", 0.3592, 0.1458, 0.827], ["O", 0.1936, 0.0911, 0.7066], ["Hf", 0.2508, 0.6297, 0.5644], ["O", 0.5131, 0.378, 0.5296], ["O", 0.139, 0.7338, 0.5994], ["O", 0.5454, 0.886, 0.5864], ["O", 0.7847, 0.3691, 0.6037], ["O", 0.3166, 0.7978, 0.9486], ["Y", 0.0783, 0.9377, 0.8451], ["O", 0.2984, 0.0403, 0.94], ["O", 0.6626, 0.9259, 0.6795], ["O", 0.3862, 0.2005, 0.5775], ["O", 0.5614, 0.3738, 0.7498], ["O", 0.6164, 0.4415, 0.6597], ["O", 0.5763, 0.2183, 0.9323], ["O", 0.3217, 0.5593, 0.9281], ["O", 0.1415, 0.9369, 0.7698], ["Y", 0.8517, 0.9209, 0.6637], ["O", 0.6918, 0.5762, 0.74], ["O", 0.8655, 0.866, 0.7377], ["O", 0.1182, 0.1211, 0.502], ["Hf", 0.4095, 0.4396, 0.7657], ["O", 0.8842, 0.8621, 0.597], ["O", 0.2262, 0.2917, 0.5252], ["Y", 0.1884, 0.5804, 0.7217], ["O", 0.4787, 0.5685, 0.7978], ["O", 0.8149, 0.6439, 0.8232], ["O", 0.9102, 0.9045, 0.873], ["O", 0.2202, 0.799, 0.8703], ["O", 0.1933, 0.3575, 0.9385], ["O", 0.3704, 0.6717, 0.6063], ["O", 0.2235, 0.3839, 0.7412], ["O", 0.1157, 0.5889, 0.9699], ["O", 0.0349, 0.1044, 0.8934], ["Y", 0.5985, 0.0554, 0.8983], ["O", 0.4617, 0.427, 0.8813], ["Y", 0.5055, 0.7206, 0.5556], ["Hf", 0.5479, 0.0675, 0.57], ["O", 0.4521, 0.0035, 0.8575], ["Hf", 0.7827, 0.1977, 0.6139], ["O", 0.3272, 0.7573, 0.5283], ["O", 0.4205, 0.4036, 0.9808], ["O", 0.4486, 0.7891, 0.8638], ["O", 0.044, 0.2626, 0.6724], ["O", 0.9246, 0.5868, 0.5993], ["Hf", 0.449, 0.2343, 0.6381], ["Hf", 0.8794, 0.4619, 0.5591], ["O", 0.5524, 0.6907, 0.9534], ["O", 0.765, 0.2161, 0.6762], ["O", 0.9365, 0.2908, 0.9475], ["O", 0.6558, 0.0062, 0.7821], ["Hf", 0.136, 0.3685, 0.6327], ["O", 0.7508, 0.8651, 0.5204], ["O", 0.8855, 0.1625, 0.5477], ["Y", 0.4752, 0.5692, 0.6521], ["Y", 0.0151, 0.6203, 0.8249], ["Y", 0.9253, 0.5825, 0.6688], ["O", 0.7318, 0.4004, 0.5293], ["O", 0.3944, 0.2632, 0.7729], ["O", 0.9559, 0.0313, 0.8042]]}, "structure_after_r2scan": {"lattice_angstrom": [[11.81, 0.0, 0.0], [0.0, 11.81, 0.0], [0.0, 0.0, 31.492]], "sites_fractional": [["In", 0.011, 0.0003, 0.4704], ["In", 0.2217, 0.238, 0.4607], ["In", 0.0087, 0.5314, 0.4724], ["In", 0.2473, 0.73, 0.4721], ["In", 0.5095, 0.0208, 0.4698], ["In", 0.7185, 0.2562, 0.4825], ["In", 0.5017, 0.5115, 0.4771], ["In", 0.7512, 0.716, 0.4818], ["P", 0.1169, 0.3882, 0.4211], ["P", 0.3732, 0.1292, 0.4216], ["P", 0.1318, 0.87, 0.4249], ["P", 0.3766, 0.6212, 0.4223], ["P", 0.6205, 0.38, 0.4255], ["P", 0.8658, 0.1295, 0.4312], ["P", 0.6269, 0.8718, 0.4296], ["P", 0.8724, 0.631, 0.4208], ["In", 0.9918, 0.2477, 0.378], ["In", 0.2506, 0.9978, 0.3751], ["In", 0.0008, 0.7524, 0.3751], ["In", 0.2523, 0.5006, 0.3745], ["In", 0.5034, 0.256, 0.3755], ["In", 0.7475, 0.9989, 0.3798], ["In", 0.503, 0.755, 0.3781], ["In", 0.7489, 0.4978, 0.3763], ["P", 0.125, 0.125, 0.3281], ["P", 0.375, 0.375, 0.3281], ["P", 0.125, 0.625, 0.3281], ["P", 0.375, 0.875, 0.3281], ["P", 0.625, 0.125, 0.3281], ["P", 0.875, 0.375, 0.3281], ["P", 0.625, 0.625, 0.3281], ["P", 0.875, 0.875, 0.3281], ["In", 0.0, 0.0, 0.2813], ["In", 0.25, 0.25, 0.2813], ["In", 0.0, 0.5, 0.2813], ["In", 0.25, 0.75, 0.2813], ["In", 0.5, 0.0, 0.2813], ["In", 0.75, 0.25, 0.2813], ["In", 0.5, 0.5, 0.2813], ["In", 0.75, 0.75, 0.2813], ["P", 0.125, 0.375, 0.2344], ["P", 0.375, 0.125, 0.2344], ["P", 0.125, 0.875, 0.2344], ["P", 0.375, 0.625, 0.2344], ["P", 0.625, 0.375, 0.2344], ["P", 0.875, 0.125, 0.2344], ["P", 0.625, 0.875, 0.2344], ["P", 0.875, 0.625, 0.2344], ["In", 0.0, 0.25, 0.1875], ["In", 0.25, 0.0, 0.1875], ["In", 0.0, 0.75, 0.1875], ["In", 0.25, 0.5, 0.1875], ["In", 0.5, 0.25, 0.1875], ["In", 0.75, 0.0, 0.1875], ["In", 0.5, 0.75, 0.1875], ["In", 0.75, 0.5, 0.1875], ["P", 0.125, 0.125, 0.1406], ["P", 0.375, 0.375, 0.1406], ["P", 0.125, 0.625, 0.1406], ["P", 0.375, 0.875, 0.1406], ["P", 0.625, 0.125, 0.1406], ["P", 0.875, 0.375, 0.1406], ["P", 0.625, 0.625, 0.1406], ["P", 0.875, 0.875, 0.1406], ["In", 0.0027, 0.9966, 0.094], ["In", 0.2557, 0.2468, 0.0929], ["In", 0.0012, 0.4974, 0.0934], ["In", 0.2595, 0.7416, 0.0937], ["In", 0.5035, 0.9993, 0.0921], ["In", 0.7531, 0.2466, 0.0939], ["In", 0.4966, 0.5036, 0.0902], ["In", 0.7446, 0.7502, 0.0899], ["P", 0.1311, 0.3756, 0.0474], ["P", 0.3844, 0.1266, 0.0429], ["P", 0.1357, 0.8732, 0.0485], ["P", 0.3679, 0.6221, 0.0408], ["P", 0.6233, 0.3609, 0.0455], ["P", 0.8754, 0.1183, 0.0461], ["P", 0.617, 0.8764, 0.0396], ["P", 0.8757, 0.6151, 0.0418], ["In", 0.0155, 0.2383, 0.0052], ["In", 0.2377, 0.0133, 0.001], ["In", 0.0266, 0.7352, 0.0032], ["In", 0.256, 0.4669, 0.9891], ["In", 0.5024, 0.2472, 0.9891], ["In", 0.7759, 0.9762, 0.9971], ["In", 0.4565, 0.7823, 0.9915], ["In", 0.7451, 0.4829, 0.9994], ["O", 0.0754, 0.7929, 0.9416], ["Hf", 0.187, 0.1562, 0.9118], ["Hf", 0.6836, 0.4045, 0.7171], ["O", 0.0067, 0.6373, 0.7262], ["Y", 0.8108, 0.8786, 0.807], ["Hf", 0.2905, 0.2205, 0.7201], ["Hf", 0.0316, 0.7955, 0.7416], ["O", 0.6355, 0.7633, 0.7844], ["O", 0.6135, 0.2332, 0.5967], ["O", 0.6152, 0.1269, 0.5078], ["Hf", 0.0553, 0.0792, 0.7593], ["O", 0.1925, 0.9851, 0.6139], ["O", 0.1779, 0.6335, 0.7856], ["O", 0.5979, 0.5654, 0.5918], ["O", 0.1562, 0.5496, 0.8755], ["Hf", 0.8845, 0.1614, 0.9089], ["O", 0.129, 0.1866, 0.5955], ["O", 0.2295, 0.4537, 0.5867], ["O", 0.6556, 0.8928, 0.8586], ["O", 0.3227, 0.2331, 0.8845], ["Hf", 0.0758, 0.0827, 0.6503], ["O", 0.9551, 0.6346, 0.8991], ["Hf", 0.3578, 0.3686, 0.5539], ["O", 0.9967, 0.7834, 0.804], ["Y", 0.5035, 0.5144, 0.9345], ["Hf", 0.5219, 0.8953, 0.6479], ["O", 0.7531, 0.7301, 0.9179], ["Hf", 0.1345, 0.3366, 0.7978], ["O", 0.453, 0.1871, 0.7016], ["O", 0.1947, 0.7603, 0.7045], ["O", 0.3554, 0.8856, 0.667], ["O", 0.513, 0.9062, 0.9317], ["O", 0.9835, 0.2413, 0.7704], ["O", 0.7133, 0.4323, 0.8257], ["Y", 0.6844, 0.7483, 0.7124], ["O", 0.2919, 0.2853, 0.6582], ["O", 0.8799, 0.6007, 0.5175], ["O", 0.4187, 0.0148, 0.5277], ["O", 0.228, 0.0262, 0.8646], ["O", 0.5432, 0.7274, 0.6669], ["O", 0.9089, 0.4296, 0.8669], ["O", 0.5013, 0.0674, 0.6319], ["Hf", 0.9081, 0.7924, 0.9201], ["O", 0.768, 0.2827, 0.7561], ["Hf", 0.5267, 0.8991, 0.8063], ["O", 0.8513, 0.416, 0.696], ["O", 0.3548, 0.5219, 0.523], ["O", 0.5952, 0.6495, 0.5016], ["Hf", 0.2871, 0.4045, 0.8827], ["O", 0.717, 0.0471, 0.5841], ["O", 0.8036, 0.2247, 0.8591], ["Hf", 0.0406, 0.2457, 0.5426], ["O", 0.011, 0.9312, 0.5306], ["O", 0.9822, 0.3837, 0.5108], ["Y", 0.0357, 0.4429, 0.9155], ["O", 0.1899, 0.1727, 0.7836], ["O", 0.998, 0.4398, 0.7931], ["Y", 0.7836, 0.562, 0.8853], ["Y", 0.3061, 0.9098, 0.7352], ["Hf", 0.6203, 0.4051, 0.5755], ["O", 0.6069, 0.6142, 0.8679], ["O", 0.2835, 0.4253, 0.8176], ["O", 0.3786, 0.5211, 0.7135], ["O", 0.9573, 0.0812, 0.7069], ["O", 0.1296, 0.1356, 0.9747], ["Hf", 0.8993, 0.2528, 0.7095], ["O", 0.1237, 0.3113, 0.8614], ["O", 0.8224, 0.7228, 0.6714], ["O", 0.7746, 0.0545, 0.9354], ["Hf", 0.6464, 0.5971, 0.8025], ["O", 0.0069, 0.3624, 0.5899], ["O", 0.5531, 0.1785, 0.8349], ["Hf", 0.593, 0.7676, 0.8986], ["O", 0.9205, 0.0682, 0.622], ["O", 0.0546, 0.9034, 0.6719], ["Y", 0.5688, 0.1604, 0.7633], ["Hf", 0.1959, 0.6781, 0.9212], ["O", 0.8862, 0.8493, 0.9809], ["Hf", 0.1955, 0.8341, 0.6443], ["Hf", 0.3417, 0.9039, 0.8966], ["Y", 0.9723, 0.7314, 0.5583], ["O", 0.3967, 0.8031, 0.7784], ["O", 0.4519, 0.3976, 0.6064], ["O", 0.1218, 0.6391, 0.5106], ["Hf", 0.8614, 0.969, 0.56], ["O", 0.693, 0.4609, 0.9376], ["O", 0.4284, 0.023, 0.7717], ["Y", 0.3304, 0.6753, 0.8204], ["O", 0.1031, 0.4954, 0.6645], ["Hf", 0.8574, 0.3417, 0.814], ["Y", 0.6089, 0.316, 0.8706], ["Y", 0.2588, 0.082, 0.5579], ["Y", 0.3546, 0.1341, 0.8265], ["O", 0.1939, 0.0835, 0.705], ["Hf", 0.2496, 0.6203, 0.5637], ["O", 0.5133, 0.3748, 0.5243], ["O", 0.1424, 0.7284, 0.598], ["O", 0.5429, 0.8846, 0.5854], ["O", 0.7822, 0.3727, 0.6024], ["O", 0.3151, 0.7887, 0.948], ["Y", 0.0751, 0.9274, 0.8441], ["O", 0.2964, 0.0318, 0.9395], ["O", 0.6655, 0.9176, 0.6798], ["O", 0.3967, 0.1954, 0.5793], ["O", 0.5627, 0.3656, 0.7589], ["O", 0.58, 0.3833, 0.6684], ["O", 0.5759, 0.2112, 0.9307], ["O", 0.321, 0.5507, 0.9259], ["O", 0.1417, 0.9268, 0.7688], ["Y", 0.8553, 0.9149, 0.6673], ["O", 0.6772, 0.5642, 0.737], ["O", 0.871, 0.8545, 0.7374], ["O", 0.1153, 0.1254, 0.4983], ["Hf", 0.4064, 0.4301, 0.7669], ["O", 0.8923, 0.853, 0.6016], ["O", 0.2336, 0.2764, 0.5256], ["Y", 0.1883, 0.5698, 0.7206], ["O", 0.4726, 0.5625, 0.7982], ["O", 0.8089, 0.6428, 0.8214], ["O", 0.9075, 0.8914, 0.872], ["O", 0.2181, 0.7905, 0.8696], ["O", 0.1909, 0.351, 0.9376], ["O", 0.372, 0.652, 0.6057], ["O", 0.2213, 0.3739, 0.7405], ["O", 0.115, 0.5806, 0.9685], ["O", 0.0296, 0.0971, 0.8936], ["Y", 0.5966, 0.0471, 0.8964], ["O", 0.4593, 0.4155, 0.8791], ["Y", 0.5082, 0.713, 0.5592], ["Hf", 0.5464, 0.0714, 0.5689], ["O", 0.4483, 0.9928, 0.8568], ["Hf", 0.7873, 0.1955, 0.6084], ["O", 0.3326, 0.7472, 0.5294], ["O", 0.4199, 0.3973, 0.9788], ["O", 0.4453, 0.7788, 0.8632], ["O", 0.0452, 0.2544, 0.6714], ["O", 0.9292, 0.5842, 0.5979], ["Hf", 0.4683, 0.2433, 0.6414], ["Hf", 0.8831, 0.4587, 0.5591], ["O", 0.5505, 0.6809, 0.9531], ["O", 0.7755, 0.2017, 0.6707], ["O", 0.9342, 0.2872, 0.9471], ["O", 0.6532, 0.9935, 0.7817], ["Hf", 0.1403, 0.3604, 0.6323], ["O", 0.8021, 0.8435, 0.5227], ["O", 0.8915, 0.1675, 0.5491], ["Y", 0.4773, 0.5563, 0.6521], ["Y", 0.0126, 0.6072, 0.8245], ["Y", 0.9224, 0.572, 0.6679], ["O", 0.738, 0.394, 0.5252], ["O", 0.39, 0.2535, 0.7736], ["O", 0.9541, 0.0182, 0.8025]]}, "definitions": "The barrier for holes is the channel's valence edge less the insulator's, and that for electrons is the insulator's conduction edge less the channel's. By our own rule, the glass's valence edge passes over one filled level for every 20 anions, which in oxides usually puts it 0.2 to 0.7 eV under the highest, and with nitrogen can put it further. Its conduction edge passes over up to as many empty levels that are spread over fewer than ten atoms.", "run_times": ["r²SCAN and HSE06 on the channel's crystal in our DFT code (8 atoms): 28 s on 16 vCPUs (AMD EPYC).", "melt, quench and vibrations of the glass with PET-MAD, 6 runs (98 atoms): 840 to 2,574 s each on 4 vCPUs (AMD EPYC, Intel Xeon).", "r²SCAN relaxation of the glass in our DFT code, 6 runs (98 atoms): 110 to 1,325 s each on 16 vCPUs (AMD EPYC, Intel Xeon).", "levels of the glass in our DFT code, once with HSE06 and twice with dielectric-dependent PBE0, 6 runs (98 atoms): 412 to 1,794 s each on 16 vCPUs (AMD EPYC, Intel Xeon).", "melt and quench of the insulator on the channel with PET-MAD, 10 runs (240 atoms): 470 to 1,555 s each on 16 vCPUs (AMD EPYC, Intel Xeon).", "r²SCAN relaxation of the stack in our DFT code, 10 runs (240 atoms): 395 to 1,378 s each on 16 vCPUs (AMD EPYC, Intel Xeon)."]}